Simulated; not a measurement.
{"formula": "Ag2Au5Al2", "space_group": "C2/m", "property": "optical response and colour of a metal", "method": {"name": "r²SCAN", "program": "dft", "known_error": "In our tests on 21 metals, its reflectance near 633 nm missed the measured one by 4 percentage points in the median, but by 19 to 28 in copper, TiN and AuAl₂, and in an earlier test by 38 in VN."}, "notes": ["The spectrum is that of independent particles, without local fields or spin–orbit coupling. The free electrons' damping isn't calculated, but taken as 0.1 eV. The transitions between bands are smeared by 0.1 eV, and their lifetimes, which would smooth peaks and dips, are left out.", "A reflectance is a flat surface's at normal incidence, and the colour is that of its mirror reflection in daylight. They and ε are means over polarisations. The film is free-standing and has that mean ε, and the sunlight is AM1.5G. The sphere is far smaller than the wavelength, and a value for a range is a mean over photon energy.", "r²SCAN puts the filled d bands of Ag and Au too high, so any transitions from them begin too low, in a true metal by some tenths of an eV.", "The lowest plasmon is taken as the first energy at which ε₁ rises through zero with an ε₂ under 2, or under 5 if that zero is sharp."], "structure": {"cell": {"a": 13.959, "b": 4.32, "c": 5.481, "beta": 109.74}, "sites": [["Ag", "4i", 0.2115, 0, 0.3007], ["Au", "2a", 0, 0, 0], ["Au", "4i", 0.1604, 0, 0.7571], ["Au", "4i", 0.4213, 0, 0.6111], ["Al", "4i", 0.3869, 0, 0.0564]], "relaxed_in": "r²SCAN", "starting_structure": "a calculated one from the Alexandria database"}, "values": {"unscreened_plasma_energy_of_free_electrons_eV": 6.63, "least_unscreened_plasma_energy_over_polarisations_eV": 5.4, "polarisation_of_plasmon_and_onset": "in the direction in which the crystal conducts best", "lowest_plasmon_eV": null, "interband_onset_eV": null, "reflectance_percent": {"450 nm": 65, "550 nm": 75, "633 nm": 77, "650 nm": 77}, "permittivity_at_633_nm": {"ε1": -18, "ε2": 15}, "interband_ε2": {"0.5 eV": 74, "0.75 eV": 69, "1 eV": 48, "1.25 eV": 30, "1.5 eV": 21, "2 eV": 14, "3 eV": 6.9, "5 eV": 4.3}, "plasmonic_quality_−ε1/ε2_at_633_nm": 1.2, "colour_CIELAB": {"L*": 89, "a*": -2, "b*": 7, "C*": 8}, "sunlight_absorbed_by_an_opaque_piece_percent": 23, "daylight_through_a_10_nm_film_percent": 28, "width_of_hyperbolic_range_eV": 0.0, "absorption_of_a_small_sphere_in_water_um2_per_um3": {"400 to 700 nm": 20, "700 to 1350 nm": 2.6}, "mean_interband_ε2_from_800_to_2500_nm": 47}, "ground_state": {"method": "r²SCAN", "program": "dft", "energy_above_hull_meV_per_atom": 32, "magnetic_order": "none"}, "notes_on_the_results": {"notes": ["The free electrons' plasma energy is 6.63 eV (7.5 along b, 6.9 at 16° from c and 5.4 at 36° from a). The plasmon is given for light polarised in the direction in which the crystal conducts best. That polarisation's ε₁ first rises through zero at 6.32 eV, but with an ε₂ of 3.4 that is too damped to count as a plasmon. With such a loss a zero counts only if its width is under a fifth of its energy, and this one's width is 5.68 eV. That polarisation has no plasmon up to 22 eV.", "For light polarised in the direction in which the crystal conducts best, the ε₂ of the transitions between bands is already over 1 at 0.3 eV, the lowest energy that is looked at, so no onset is given.", "At 633 nm, depending on the polarisation, the reflectance runs from 72 to 82%, a contrast of 10 points.", "The absorption of a small sphere of it in water has no strong, clear peak between 0.5 and 5 eV, but rises to 92 μm² per μm³ by 5 eV. The sphere's plasmon needs ε₁ near −3.5 and a small ε₂.", "From 5.96 eV to 6.41 eV, ε₁ is negative for one polarisation and positive for another. But to count as hyperbolic it has to be larger in size than ε₂ in both, and no such range is 0.05 eV wide. Within that stretch it comes nearest at 6.21 eV, where ε is −0.17 + 3.6i at 34° from c and 0.17 + 3.7i at 14° from a."]}, "run_times": {"this_property": ["r²SCAN single point with independent-particle optics (9 atoms, 384 k-points, 118 bands, k·p interpolation between the k-points): 2.2 min on 4 vCPUs (AMD EPYC)."]}}